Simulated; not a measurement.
{"formula": "NaCaVCl6", "space_group": "P-31c", "property": "band gap", "method": {"name": "HSE06, without phonons or spin–orbit coupling", "program": "dft", "known_error": "In our tests on 44 magnetic insulators of 3d metals, HSE06 missed the measured gap, mostly an edge of absorption, by 0.7 eV on average, and was usually too wide."}, "notes": ["The least direct gap is taken within one spin.", "Excitations within a partly filled d shell can absorb light far below this gap.", "The remaining notes are on the crystal's structure and ground state.", "r²SCAN+U+rVV10 can choose the wrong magnetic order, or give one to a crystal that really has none."], "caution": "The crystal's structure or ground state is in some doubt; see the notes after the results.", "values": {"band_gap_eV": 2.98, "gap_type": "indirect", "valence_top_at": "M", "conduction_bottom_at": "Γ", "least_direct_gap_eV": 3.08, "least_direct_gap_at": "M", "sizes_of_the_largest_moments_within_atomic_spheres_μB": {"V": 1.76}}, "structure": {"cell": {"a": 6.613, "c": 11.656}, "sites": [["Na", "2b", 0, 0, 0], ["Ca", "2c", "1/3", "2/3", 0.25], ["V", "2d", "2/3", "1/3", 0.25], ["Cl", "12i", 0.0364, 0.3714, 0.631]], "relaxed_in": "r²SCAN+U+rVV10 (U = 1 eV on V)", "starting_structure": "a calculated one from the Alexandria database"}, "ground_state": {"method": "r²SCAN+U+rVV10", "program": "dft", "energy_above_hull_meV_per_atom": 12, "band_gap_eV": 1.53, "magnetic_order": "ferromagnetic", "kind_of_order_is_decided_in_this_method": false}, "notes_on_the_results": {"notes": ["Both edges belong to the majority spin.", "The remaining notes are on the crystal's structure and ground state.", "The magnetic order is undecided, since the lowest states are too close to rank with confidence.", "The gap depends on the order: in r²SCAN+U+rVV10 and on the same k-points, another state, with opposed spins and no net moment, has a gap that is 0.12 eV wider."]}, "run_times": {"this_property": ["HSE06 single point with band energies (18 atoms, 32 k-points, bands at 1 k-point, spin-polarised): 56 s on 16 vCPUs (Intel Xeon)."]}}